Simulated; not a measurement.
{"formula": "Ag2NiGeS4", "space_group": "P1", "property": "effective masses", "method": {"name": "r²SCAN without spin–orbit coupling or phonons, as the bare bands' conductivity masses, averaged over each edge's carriers at 300 K", "program": "The DFT code and BoltzTraP2 26.3.1", "known_error": "We have no test on magnets or on bands as narrow as its electrons', whose masses depend strongly on the functional, and whose real carriers often hop as small polarons."}, "notes": ["A carrier's mass is the harmonic mean over directions.", "The distance to the next band is the least at one k-point, among the states within 0.1 eV of the edge.", "The moments are held in their order, which a real crystal may have lost at 300 K. Another order, even of nearly the same energy, can halve or double a heavy mass.", "The remaining notes are on the crystal's structure and ground state.", "r²SCAN can choose the wrong magnetic order, or give one to a crystal that really has none."], "caution": "Some of these results are doubtful; see the notes after them.", "values": {"electron_mass_mₑ": 3.9, "electron_masses_by_direction_mₑ": {"at 15° from [10−1]": 1.9, "at 20° from the normal to the ac plane": 6.8, "at 13° from [111]": 8.6}, "electron_density_of_states_mass_mₑ": 4.9, "effective_density_of_conduction_states_at_300_K_per_cm3": 2.7e+20, "distance_to_the_next_conduction_band_of_its_spin_eV": 0.01, "hole_mass_mₑ": 0.49, "hole_masses_by_direction_mₑ": {"at 17° from the normal to the ac plane": 0.2, "at 8° from a": 1.1, "at 19° from [011]": 5.3}, "hole_density_of_states_mass_mₑ": 0.99, "effective_density_of_valence_states_at_300_K_per_cm3": 2.5e+19, "distance_to_the_next_valence_band_of_its_spin_eV": 0.28}, "structure": {"cell": {"a": 5.552, "b": 5.744, "c": 6.432, "alpha": 65.47, "beta": 65.23, "gamma": 89.07}, "sites": [["Ag", "1a", 0, 0, 0], ["Ag", "1a", 0.2428, 0.7345, 0.5073], ["Ni", "1a", 0.4727, 0.5144, 0.9991], ["Ge", "1a", 0.7551, 0.2625, 0.4943], ["S", "1a", 0.1318, 0.166, 0.2567], ["S", "1a", 0.435, 0.9021, 0.732], ["S", "1a", 0.6397, 0.5945, 0.2348], ["S", "1a", 0.8254, 0.3792, 0.7589]], "relaxed_in": "r²SCAN", "starting_structure": "a calculated one from the Alexandria database"}, "ground_state": {"method": "r²SCAN", "program": "dft", "energy_above_hull_meV_per_atom": 16, "magnetic_order": "antiferromagnetic"}, "notes_on_the_results": {"notes": ["The gap of these bands, 0.47 eV, is well under HSE06's, 1.83, but HSE06 can overstate the gaps of such compounds, so either may be the nearer.", "The real crystal may be a metal, without these band edges.", "The magnetic cell is twice as large as the crystal's primitive cell. That folds the bands, so the next band can be the same one, brought from another wavevector.", "The remaining notes are on the crystal's structure and ground state.", "The crystal's relaxation began in space group I-4 with 8 atoms in the primitive cell, and didn't keep that symmetry.", "Without a U, the gap in r²SCAN of a compound with moments on an open d shell can be several times too narrow."]}, "run_times": {"this_property": ["r²SCAN single point with band energies, 2 runs (16 atoms, 140 k-points, spin-polarised): 2.2 min (bands at 1 k-point) and 4.0 min (bands at 86 k-points) on 4 vCPUs (Intel Xeon).", "r²SCAN single point with band energies, 4 runs (16 atoms, 140 k-points, spin-polarised): from 2.0 min (bands at 320 k-points) to 10 min (bands at 298 k-points) on 16 vCPUs (Intel Xeon), summing to 17 min.", "BoltzTraP2, band interpolation and Boltzmann transport (16 atoms, 8 bands, 612 irreducible k-points): 11 s on 4 vCPUs (AMD EPYC).", "Together these used 4.9 vCPU-hours."]}}